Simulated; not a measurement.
{"formula": "BaAg2Hg2O4", "space_group": "P4/nbm", "property": "electric field gradients and quadrupole couplings", "method": {"name": "r²SCAN", "program": "dft", "known_error": "These runs use's own PAW data, which differ from the ground state's."}, "notes": ["The gradients are for atoms at rest. Vzz is the tensor's principal value of largest size. A coupling is the size of eQVzz/h, for the isotope's tabulated quadrupole moment Q (Stone, IAEA, INDC(NDS)-0833, 2021).", "Spin–orbit coupling is left out, which can move the gradients at and beside Hg. In our tests it moved some heavy elements' by next to nothing, and Bi's in Bi₂Se₃ by over half.", "We haven't compared a gradient at Hg with measurement, so the known error doesn't cover it.", "The remaining notes are on the crystal's structure and ground state.", "r²SCAN puts Cu's and Ag's filled d levels too high, so such a compound's gap is typically 0.8 to 1.5 eV too narrow, and can close."], "caution": "Some of these results are doubtful; see the notes after them.", "values": {"sites": {"Ag": {"Vzz_1e21_V_per_m2": -21.5, "asymmetry": 0.24}, "Ba": {"Vzz_1e21_V_per_m2": 3.64, "asymmetry": 0.0, "isotope": "137Ba", "quadrupole_coupling_size_MHz": 20.8, "highest_NQR_line_MHz": 10.4}, "Hg": {"Vzz_1e21_V_per_m2": -63.5, "asymmetry": 0.17, "Vzz_axis": "at right angles to c (towards a neighbouring O)", "isotope": "201Hg", "quadrupole_coupling_size_MHz": 594, "highest_NQR_line_MHz": 299}, "O": {"Vzz_1e21_V_per_m2": -11.1, "asymmetry": 0.91, "isotope": "17O", "quadrupole_coupling_size_MHz": 6.84, "highest_NQR_line_MHz": 1.84}}}, "structure": {"origin_choice": 2, "cell": {"a": 6.821, "c": 7.091}, "sites": [["Ag", "4e", 0, 0, 0], ["Ba", "2b", 0.25, 0.25, 0.5], ["Hg", "4h", 0.75, 0.25, 0.2795], ["O", "8m", 0.0419, 0.9581, 0.2887]], "relaxed_in": "r²SCAN", "starting_structure": "a measured one from the Crystallography Open Database"}, "ground_state": {"method": "r²SCAN", "program": "dft", "energy_above_hull_meV_per_atom": 0, "magnetic_order": "none"}, "notes_on_the_results": {"notes": ["Where the asymmetry is near 1, Vzz's sign and axis say little."]}, "run_times": {"this_property": ["r²SCAN single point with electric field gradients (18 atoms, 128 k-points): 18 s on 4 vCPUs (Intel Xeon)."]}}